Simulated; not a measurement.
{"formula": "Li3Mg5PbBi3", "space_group": "R3m", "property": "orbital make-up of the electronic states", "method": {"name": "r²SCAN+rVV10, with Löwdin's projections of the states", "program": "our DFT code", "known_error": "In our tests on 61 crystals, our DFT code and VASP agreed within 0.05 eV on a centre and 1 point on a share nine times in ten, but another choice of orbitals often changes a share by 10 to 60% of itself, and typically moves a centre by 0.1 eV, or by 0.3 for an early metal's d and 0.7 for a metal's p."}, "notes": ["Our DFT code projects the states on free atoms' orbitals, made orthogonal by Löwdin's method, and our own script averages over energy, so counts and shares are approximate.", "A shell's centre is the mean energy of the middle 80% of its filled states, over all its element's atoms, and its marks are the means around their 10% and 90% points. Its count includes its share of the bonds, so a formally empty shell has one too.", "Energies are from the valence-band top, and states are counted down to −17 eV. A shell may have gaps between its marks, so its centre is a mean and needn't be a level. Weight in a distant band can pull a mark far out, and the centre too.", "The shares of the highest filled and the lowest empty state are means over any states that are degenerate with them. Those within 0.3 eV can differ, since a flatter band nearby can outweigh that state.", "These states are calculated without spin–orbit coupling, which would split Bi 6p and Pb 6p, and could mix or swap the make-up of the band edges.", "The remaining notes are on the crystal's structure and ground state.", "The ground state's two gaps alone don't show whether spin–orbit coupling has inverted the bands.", "Without spin–orbit coupling, the gap in r²SCAN+rVV10 of a compound of Pb, Bi or Po can be far wider than the real one, as it is in PbTe and Bi₂Te₃.", "With spin–orbit coupling a gap in r²SCAN+rVV10 is usually too narrow, unless the bands are inverted, so it needn't be nearer the real one than the gap without."], "caution": "Some of these results are doubtful; see the notes after them.", "structure": {"cell": {"a": 4.785, "c": 46.968}, "sites": [["Li", "3a", 0, 0, 0], ["Li", "3a", 0, 0, 0.25], ["Li", "3a", 0, 0, 0.4999], ["Mg", "3a", 0, 0, 0.1239], ["Mg", "3a", 0, 0, 0.3742], ["Mg", "3a", 0, 0, 0.6248], ["Mg", "3a", 0, 0, 0.7483], ["Mg", "3a", 0, 0, 0.8754], ["Pb", "3a", 0, 0, 0.0618], ["Bi", "3a", 0, 0, 0.3117], ["Bi", "3a", 0, 0, 0.5621], ["Bi", "3a", 0, 0, 0.8128]], "relaxed_in": "r²SCAN+rVV10", "starting_structure": "a calculated one from the Materials Project"}, "values": {"filled_shells": {"Pb 6s": {"electrons_per_atom": 1.7, "centre_eV": -9.07, "lower_mark_eV": -9.5, "upper_mark_eV": -6.1}, "Pb 6p": {"electrons_per_atom": 4.6, "centre_eV": -2.09, "lower_mark_eV": -4.1, "upper_mark_eV": -0.7}, "Bi 6s": {"electrons_per_atom": 1.8, "centre_eV": -11.07, "lower_mark_eV": -11.4, "upper_mark_eV": -9.4}, "Bi 6p": {"electrons_per_atom": 4.9, "centre_eV": -2.51, "lower_mark_eV": -4.2, "upper_mark_eV": -1.2}}, "shares_within_0.3_eV_of_the_valence_band_top_percent": {"Pb 6p": 77, "Bi 6p": 17, "the rest": 6}, "shares_within_0.3_eV_of_the_conduction_band_bottom_percent": {"Bi 6p": 1, "Bi 6s": 1, "the rest": 96}, "shares_of_the_highest_filled_state_percent": {"Pb 6p": 83, "Bi 6p": 13, "the rest": 4}, "shares_of_the_lowest_empty_state_percent": {"Bi 6s": 1, "the rest": 99}}, "ground_state": {"method": "r²SCAN+rVV10", "program": "our DFT code", "energy_above_hull_meV_per_atom": 6, "magnetic_order": "none"}, "notes_on_the_results": {"notes": ["The rest of the states lies in shells that aren't named, such as most elements' outer s, or in no orbital, as between the atoms. At the conduction-band bottom it is so large that the named shells are a poor description. Most metals' empty p shells aren't projected on, so their neighbours' counts and shares take in part of that weight."]}, "run_times": {"this_property": ["Our DFT code, r²SCAN+rVV10 single point with density of states (12 atoms, 7×7×7 k-mesh, 14×14×14 k-mesh for the density of states): 2.0 min on 16 vCPUs (Intel Xeon)."]}}